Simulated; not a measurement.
{"formula": "GaAl2CrS6", "space_group": "C2/c", "property": "magnetic ordering temperature, exchange couplings and magnons", "method": {"name": "r²SCAN fit to collinear orders' energies, with a classical Monte Carlo", "program": "The DFT code and UppASD 6.0.2", "known_error": "On insulators in our tests, it came within a quarter of the measured ordering temperature for 8 of 17, and was mostly too high."}, "notes": ["These values belong to the calculated collinear order, which may well not be the real one, and another order would have others.", "The couplings are from the energies of collinear orders, with the relaxed crystal held. 10 runs were made, in cells of up to 40 atoms. The k-meshes have 16 to 30 points.", "The model leaves out anisotropy, which can hold a collinear order against a small gain.", "The Curie–Weiss temperature is much rougher than an ordering temperature, and can have the wrong sign where couplings compete.", "A coupling's neighbours are the number of such pairs that an atom of its first site has, on average.", "With the same couplings, quantum spins S would have mean-field and Curie–Weiss temperatures (S + 1)/S times as large as these classical ones.", "For Cr, Mn, Fe and Ni, r²SCAN's couplings are about 1.2 to 2.2 times too strong (judging by Alaei et al., arXiv:2504.15764). Classical spins order too low, which partly hides that in the temperature.", "The remaining notes are on the crystal's structure and ground state.", "r²SCAN can choose the wrong magnetic order, or give one to a crystal that really has none."], "caution": "Some of these results are doubtful; see the notes after them.", "values": {"curie_temperature_K": null, "mean_field_temperature_K": null, "curie_weiss_temperature_K": 30, "model_keeps_the_order": false, "magnon_bandwidth_meV": null, "mean_spins_with_what_they_induce_μB": {"Cr": 3.0}, "chief_couplings": [{"pair": "Cr–Cr", "distance_Å": 3.63, "neighbours": 2, "J_meV": 6.63}, {"pair": "Cr–Cr", "distance_Å": 6.2, "neighbours": 2, "J_meV": -2.44}, {"pair": "Cr–Cr", "distance_Å": 6.99, "neighbours": 2, "J_meV": -0.3}]}, "structure": {"cell": {"a": 11.689, "b": 10.721, "c": 6.199, "beta": 100.99}, "sites": [["Ga", "4e", 0, 0.2355, 0.25], ["Al", "8f", 0.1871, 0.0927, 0.7997], ["Cr", "4e", 0, 0.5885, 0.25], ["S", "8f", 0.1106, 0.4149, 0.1216], ["S", "8f", 0.1201, 0.2632, 0.6064], ["S", "8f", 0.1309, 0.0853, 0.124]], "relaxed_in": "r²SCAN", "starting_structure": "a calculated one from the Alexandria database"}, "ground_state": {"method": "r²SCAN", "program": "dft", "energy_above_hull_meV_per_atom": 82, "magnetic_order": "ferromagnetic", "kind_of_order_is_decided_in_this_method": false}, "notes_on_the_results": {"notes": ["They are fitted to E = −Σ J e·e over pairs of unit vectors, so a positive J favours parallel spins. There are 3 couplings, out to 7.0 Å, which take in those of longer bonds. The fit misses the energies by 0.38 meV per spin, where those energies span 13 meV per spin. So large a misfit could hide weak couplings that matter, so the results are rough.", "All of one atom's couplings add up to: Cr +7.78 meV.", "Cooled in UppASD, the model ends in a spiral with a period of about 12 Å, 1.1 meV per spin below this order. That gain is 21.9% of the cooled state's energy. In that state the Cr–Cr pairs at 3.63 Å that are parallel in this order have a mean cosine of +0.71, and the Cr–Cr pairs at 6.20 Å that are parallel in this order have a mean cosine of 0.00.", "In a classical Monte Carlo (UppASD) the cooled state orders at 6.7 K, against 38 K in mean field. Since that state isn't the collinear order that was calculated, neither of its temperatures is given as a value.", "The remaining notes are on the crystal's structure and ground state.", "The magnetic order is undecided, since the lowest states are too close to rank with confidence.", "Without a U, the gap in r²SCAN of a compound with moments on an open d shell can be several times too narrow."]}, "run_times": {"this_property": ["r²SCAN single point, 2 runs (20 atoms, 30 k-points, spin-polarised): 16 to 20 s each on 4 vCPUs (AMD EPYC).", "r²SCAN single point, 8 runs (40 atoms, spin-polarised): from 8 s (16 k-points) to 19 s (18 k-points) on 16 vCPUs (AMD EPYC), summing to 90 s.", "UppASD, classical Heisenberg Monte Carlo temperature scan with the model's ground state (2 spins and 6 couplings per cell, supercells of some thousands of spins): 35 s on 16 vCPUs (Intel Xeon).", "Together these used 36 vCPU-minutes."]}}